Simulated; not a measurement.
{"formula": "NbPt9Cu2", "space_group": "P4/mmm", "property": "Bader charges", "method": {"name": "r²SCAN, with Bader's analysis of the density", "program": "our DFT code", "known_error": "In our tests on over 100 crystals, our DFT code's and VASP's mean charges of an element differed by 0.01 e in the median, and by about 0.3 e at most, in perchlorates, where our DFT code's match a calculation with all the electrons."}, "notes": ["Sites are numbered by element in the order of the structure's list, and are given only where an element's atoms differ by 0.05 e or more.", "A Bader charge is not an oxidation state: in a salt it's usually smaller, and in an alloy it also counts how the atoms share the space.", "Our own script averages the atoms' charges, and gives any maximum of the density on a bond between two like atoms of a non-metal or metalloid to those atoms.", "Electrons between the atoms, as in an electride, count as an atom's unless the density has a maximum there.", "The values leave out spin–orbit coupling."], "values": {"mean_charges_e": {"Nb": 1.75, "Pt": -0.3, "Cu": 0.47}, "charges_of_unlike_sites_e": {"Pt1": -0.52, "Pt2": -0.18, "Pt3": -0.19, "Pt4": -0.36}, "mean_basin_volumes_Å3": {"Nb": 11.2, "Pt": 16.3, "Cu": 10.1}}, "structure": {"cell": {"a": 3.913, "c": 11.627}, "sites": [["Nb", "1a", 0, 0, 0], ["Pt", "1c", 0.5, 0.5, 0], ["Pt", "2e", 0, 0.5, 0.5], ["Pt", "2h", 0.5, 0.5, 0.3347], ["Pt", "4i", 0, 0.5, 0.1686], ["Cu", "2g", 0, 0, 0.3396]], "relaxed_in": "r²SCAN", "starting_structure": "a calculated one from the Alexandria database"}, "ground_state": {"method": "r²SCAN", "program": "our DFT code", "energy_above_hull_meV_per_atom": 23, "magnetic_order": "none"}, "run_times": {"this_property": ["Our DFT code, r²SCAN single point with Bader charges (12 atoms, 486 k-points): 65 s on 4 vCPUs (Intel Xeon)."]}}